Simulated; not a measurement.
{"series": "Capture at the levels of Mo_Zn in wurtzite ZnO", "what_changes": "the charge", "about": "These values are gathered from the members' own records, and the series may have further members that aren't given here. A pair of members is compared in the methods that have both. The methods disagree on it if two put it in opposite orders, each by more than any stated margin, and it's otherwise too close to tell if one is within that margin. Signs are counted likewise. A percentage is null where the mean size is within the margin. Agreement between methods doesn't show that they're right.", "quantities": [{"quantity": "the level above the valence band, in eV", "methods_and_checks": ["DFT, in supercells of 120 to 224 sites, with the screened hybrid HSE06, r²SCAN with 1/ε∞ of exact exchange (DD-r²SCAN), the middle-range hybrid HISS and plain r²SCAN. Each has its own band edges and its own curves, along the line between the two charges' minima. A small v is a vacancy. HSE06's levels passed their lab check, missing 55 measured ones, mostly in Si, Ge and GaN, by 0.13 eV on average (10% of the gap), while HISS's and r²SCAN's failed it. HSE06's differences within a host missed by 0.14 eV, nearly their own mean size, its only three in oxides were about 0.4 eV too shallow, and no gate oxide or silicon nitride was checked."], "members": [{"member": "(+4/+3)", "note": "Its own record has further notes. It's outside the gap in r²SCAN.", "HSE06": 0.43, "DD-r²SCAN": 0.7, "HISS": 0.61, "r²SCAN": -0.26}, {"member": "(+3/+2)", "HSE06": 1.1, "DD-r²SCAN": 1.35, "HISS": 1.33, "r²SCAN": 0.35}], "agreement": {"margin": 0.03, "all methods": {"on_each_member's_sign": {"agree": 1, "disagree": 1}, "on_each_pair's_order": {"agree": 1, "disagree": 0}}, "DD-r²SCAN against HSE06": {"on_each_member's_sign": {"disagree": 0}, "on_each_pair's_order": {"agree": 1, "disagree": 0}, "mean_difference": 0.26, "mean_absolute_difference_as_percent_of_the_mean_size": 34.0}, "HISS against HSE06": {"on_each_member's_sign": {"disagree": 0}, "on_each_pair's_order": {"agree": 1, "disagree": 0}, "mean_difference": 0.205, "mean_absolute_difference_as_percent_of_the_mean_size": 26.8, "mean_absolute_difference_in_changes_between_members_as_percent_of_their_mean_size": 7.5}, "r²SCAN against HSE06": {"on_each_member's_sign": {"agree": 1, "disagree": 1}, "on_each_pair's_order": {"agree": 1, "disagree": 0}, "mean_difference": -0.72, "mean_absolute_difference_as_percent_of_the_mean_size": 94.1, "mean_absolute_difference_in_changes_between_members_as_percent_of_their_mean_size": 9.0}}}, {"quantity": "the mean of the two charges' relaxation energies, in eV", "methods_and_checks": ["DFT, in supercells of 120 to 224 sites, with the screened hybrid HSE06, r²SCAN with 1/ε∞ of exact exchange (DD-r²SCAN), the middle-range hybrid HISS and plain r²SCAN. Each has its own band edges and its own curves, along the line between the two charges' minima. A small v is a vacancy. These missed their lab check: 20 in HSE06, mostly in GaN, were too large by 0.17 eV on average (53% of their mean), as an offset and not a factor, though changes within a host were good to 28%."], "members": [{"member": "(+4/+3)", "note": "Its own record has further notes.", "HSE06": 1.1, "DD-r²SCAN": 1.15, "HISS": 1.23, "r²SCAN": 0.88}, {"member": "(+3/+2)", "note": "r²SCAN's rests on an extended curve.", "HSE06": 1.03, "DD-r²SCAN": 1.07, "HISS": 1.14, "r²SCAN": 0.87}], "agreement": {"margin": 0.03, "all methods": {"on_each_member's_sign": {"disagree": 0}, "on_each_pair's_order": {"agree": 0, "disagree": 0, "too_close_to_tell": 1}}, "DD-r²SCAN against HSE06": {"on_each_member's_sign": {"disagree": 0}, "on_each_pair's_order": {"agree": 1, "disagree": 0}, "mean_difference": 0.045, "mean_absolute_difference_as_percent_of_the_mean_size": 4.2, "mean_absolute_difference_in_changes_between_members_as_percent_of_their_mean_size": 14.3}, "HISS against HSE06": {"on_each_member's_sign": {"disagree": 0}, "on_each_pair's_order": {"agree": 1, "disagree": 0}, "mean_difference": 0.12, "mean_absolute_difference_as_percent_of_the_mean_size": 11.3, "mean_absolute_difference_in_changes_between_members_as_percent_of_their_mean_size": 28.6}, "r²SCAN against HSE06": {"on_each_member's_sign": {"disagree": 0}, "on_each_pair's_order": {"agree": 0, "disagree": 0, "too_close_to_tell": 1}, "mean_difference": -0.19, "mean_absolute_difference_as_percent_of_the_mean_size": 17.8, "mean_absolute_difference_in_changes_between_members_as_percent_of_their_mean_size": 85.7}}}, {"quantity": "the classical barrier to capturing an electron, in eV, where the level is in the gap and the curves give one under 2.5", "methods_and_checks": ["DFT, in supercells of 120 to 224 sites, with the screened hybrid HSE06, r²SCAN with 1/ε∞ of exact exchange (DD-r²SCAN), the middle-range hybrid HISS and plain r²SCAN. Each has its own band edges and its own curves, along the line between the two charges' minima. A small v is a vacancy. These missed their lab check: half of 16 in HSE06 were 0.12 to 2.3 eV where the measured activation energy is under 0.09, so a high one doesn't show that the real capture is slow."], "members": [{"member": "(+4/+3)", "note": "Its own record has further notes. HSE06's, DD-r²SCAN's and HISS's rest on an extended curve."}, {"member": "(+3/+2)", "note": "HSE06's, DD-r²SCAN's and r²SCAN's rest on an extended curve.", "HSE06": 0.03, "r²SCAN": 0.0}]}, {"quantity": "the classical barrier to capturing a hole, in eV, where the level is in the gap and the curves give one under 2.5", "methods_and_checks": ["DFT, in supercells of 120 to 224 sites, with the screened hybrid HSE06, r²SCAN with 1/ε∞ of exact exchange (DD-r²SCAN), the middle-range hybrid HISS and plain r²SCAN. Each has its own band edges and its own curves, along the line between the two charges' minima. A small v is a vacancy. These missed their lab check: half of 16 in HSE06 were 0.12 to 2.3 eV where the measured activation energy is under 0.09, so a high one doesn't show that the real capture is slow."], "members": [{"member": "(+4/+3)", "note": "Its own record has further notes.", "DD-r²SCAN": 0.04, "HISS": 0.08}, {"member": "(+3/+2)", "note": "HSE06's rests on an extended curve.", "HSE06": 0.0, "DD-r²SCAN": 0.03, "HISS": 0.01, "r²SCAN": 0.08}]}]}